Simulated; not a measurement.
{"property": "core-level binding energies and their shifts (XPS)", "surface": "α-cristobalite SiO₂(101) with 2.4 OSiMe₃ and 2.4 OH per nm²", "species": "Hf(NEt2)4 (tetrakis(diethylamido)hafnium), adsorbed whole. No atom of it is within bonding distance of the surface, and it has no ordinary hydrogen bond.", "structure_from": "r²SCAN+rVV10 in our DFT code relaxed it, after a search with a learned potential. It's the lowest structure found in which the adsorbate stays whole, and its reactions, which may lead lower, weren't searched for. In that functional it lies at -0.91 eV from the clean slab and the free adsorbate.", "series": ["Core levels after adsorption of compounds of Hf on α-cristobalite SiO₂(101) with 2.4 OSiMe₃ and 2.4 OH per nm², changing the ligands", "Core levels after adsorption of Hf(NEt2)4 on the metals, nitrides and oxides that meet in selective deposition, changing the surface"], "slab": "The slab was cut from the bulk crystal, with two sheets of tetrahedra. Its lowest layers are held at the bulk's places, and their cut bonds are capped with H. Its top was annealed with the learned potential PET-MAD-S 1.6, and r²SCAN+rVV10 then chose among several forms. SiMe₃ took the place of H in half of the silanols. Here its cell has 64 O, 36 Si, 88 H, 28 C, Hf and 4 N in all, on 1.63 nm², which makes 0.61 of the added species per nm². The groups are crowded, and this is one of several ways to place them.", "definition": "A binding energy is the energy that takes one electron out of that atom's core shell, with the other electrons relaxed and the nuclei held, as in the main line of an X-ray photoelectron spectrum (XPS). It counts from the clean face's vacuum level, with the substrate's own lines held where they are on the clean face, as spectra are aligned in practice. A measured spectrum counts from the sample's Fermi level, and so lies several eV lower, so it's the distances between the lines here, the substrate's included, that compare with one. A shift is this line less the other, so that a positive one is a higher binding energy. Its initial-state part is the change in the depth of the shell's Kohn–Sham level without a hole, and its final-state part is the rest, which is negative where the hole is better screened. Satellites, multiplets and vibrations are left out.", "method": "Plane-wave PAW DFT in VASP 6.6.1, in r²SCAN, HSE06 and PBEsol, all on that one structure, with a cutoff of 450 eV, real-space projectors, Gaussian smearing of 0.05 eV, the Γ point, and the Coulomb kernel cut off across the vacuum. The PAW files are O, Si_GW, H, C, Hf_sv_GW and N_GW. Each energy is the difference of two self-consistent total energies, with and without the hole (ΔSCF). The hole is spherical and has no spin, and the rest of the core is frozen. The runs have no spin. The electron leaves the slab. Our own classical correction turns the thin slab, with a hole in every cell, into a thick solid with one hole. It treats the hole as a charge in a layered dielectric (after Komsa and Pasquarello, Phys. Rev. Lett. 110, 095505, 2013), whose permittivity is the slab's own answer to a field in r²SCAN. With a hole the bands' fillings are held, with few or no empty bands, so VASP's warnings of too few bands and of their order are expected. The energy is minimised until a step gains under 3 meV, or for at most 16 steps (twice, if those still gain over 30), in PBEsol from the ground state's orbitals, and then in each other functional from the last one's. That aims at the state which grows out of the ground state, though where the hole pulls an empty level down, electrons can drift into it. Charges are Bader's, from critic2, and count the hole's own. They're only a rough guide to a shift, since a hole makes its atom's basin swell, and the border between two atoms of one element moves easily. So a species' gain of Bader electrons overstates what the hole draws from the slab, most of all where its atom is bonded to the surface. A bond here is a distance within about 0.4 Å of the sum of two covalent radii.", "scale": "The calculation gives only differences, so each functional is made to match one measured line of each element, which no shift depends on: Hf 4f7/2 at 14.2 eV from the Fermi level in hafnium (as given by the X-Ray Data Booklet), with HSE06 made to match r²SCAN on HfCl4 gas instead; N 1s at 405.52 eV in NH3 gas (as given by Jana and Herbert, 2023); C 1s at 290.84 eV in CH4 gas (as given by Wang and Chong, 2025); O 1s at 539.9 eV in H2O gas (as given by Ozaki et al., 2016); Si 2p3/2 at 107.1 eV in SiH4 gas (our estimate from the 107.3 eV that Ozaki et al., 2016 give for Si 2p, which we take for the doublet's centre). ", "known_errors": "Our lab check was on OH, water and small molecules on oxides, half of them on TiO₂. r²SCAN missed 14 measured shifts between two lines of one element in one sample by 0.30 eV on average, or 11% of their mean size (HSE06 by 0.31 eV and PBEsol by 0.29 eV), and by 1.1 at most, and had the right sign in 14 of the 14 of 0.2 eV or more. It missed 4 distances between lines of unlike elements by 0.34 eV on average, or 0.16% (HSE06 by 0.26 eV and PBEsol by 0.53 eV), and by 0.5 at most. That met our own marks. It had no case like this one, with such a species on this sort of substrate, so these values' errors may be larger. A transition metal's own line in a compound is less sure: r²SCAN missed 6 measured shifts of Ti, Cr, Fe and Co between gases by 0.45 eV on average, or 18% (HSE06 by 0.30 eV). The scale of Hf is set in a metallic crystal, and carries over to other materials less well. On such scales r²SCAN's binding energies of gases were off from measurements by -0.1 to +0.1 eV for Sn, -1.2 to -0.3 eV for Ti, -1.1 to -0.3 eV for Cr, +0.3 to +0.4 eV for Fe and +0.2 to +0.9 eV for Co (at most 0.3%), and no other element was tested. A distance between such a line and another element's has that error too, and shifts between like compounds should be surer. On the molecules by which we chose the PAW files, r²SCAN's shifts differed on average from those of all-electron PySCF, whose whole core relaxes, by 0.04 eV for Hf (2%; 3 molecules; 0.25 eV in the final-state part alone), 0.04 eV for N (1%; 8 molecules; 0.02 eV in the final-state part alone), 0.05 eV for C (1%; 10 molecules; 0.03 eV in the final-state part alone), 0.03 eV for O (2%; 8 molecules; 0.05 eV in the final-state part alone) and 0.18 eV for Si (7%; 6 molecules; 0.11 eV in the final-state part alone). In tests on a few insulators and semiconductors, a line moved by 0.03 eV on average and 0.16 at most with the holes twice as far apart, at the same coverage (21 holes, in PBEsol); by 0.03 eV on average and 0.10 at most with a thicker slab (9 holes, in PBEsol); by 0.01 eV on average and 0.08 at most with a finer k-mesh (15 holes, in PBEsol); by 0.03 eV on average and 0.13 at most with a cutoff of 600 eV and exact projectors (9 holes, in r²SCAN). Between our thin slabs of one compound, the distance of the substrate's own lines from each other varies by up to about 0.4 eV (0.7 in SrTiO₃). No shift of a surface species from a free molecule was checked against measurements, and such a one also has the error of the face's vacuum level. The lines are for this coverage, and include the field of the species in the other cells. In three PBEsol tests outside metals, a quarter of the coverage moved a line by 0.14 to 0.37 eV, or 14 to 27% of the species' change to the vacuum level. A line also depends on its structure: bonds 0.02 Å shorter moved one molecule's Hf 4f by 0.22 eV.", "substrate": {"about": "Its own lines are of a hole on one atom near the clean slab's middle, which is only 7 Å under its outermost atoms, moved by their initial-state shifts to the mean of that element's atoms there.", "binding_energy_eV": {"Si 2p3/2": {"r²SCAN": 107.84, "HSE06": 107.87, "PBEsol": 107.58}, "O 1s": {"r²SCAN": 537.27, "HSE06": 537.23, "PBEsol": 537.22}}, "electronic_permittivity_in_the_slab's_middle_in_r²SCAN": 2.2, "change_of_the_vacuum_level_from_the_clean_face's_in_r²SCAN_eV": 0.11}, "lines": [{"line": "Hf 4f7/2", "atom": "Hf1", "which_is": "Hf in Hf(NEt2)4 (which has no bond to the surface), bonded to 4 N", "atoms_like_it_with_itself": 1, "bond_lengths_ang": {"N": [2.04, 2.04, 2.05, 2.05]}, "height_over_the_clean_face's_outermost_heavy_atom_ang": 2.4, "binding_energy_eV": {"r²SCAN": 19.45, "HSE06": 19.44, "PBEsol": 19.15}, "shifts": [{"from": "free Hf(NEt2)4's Hf bonded to 4 N", "eV": {"r²SCAN": -0.6, "HSE06": -0.61, "PBEsol": -0.63}, "initial-state_part_in_r²SCAN_eV": -0.08, "final-state_part_in_r²SCAN_eV": -0.52}], "in_r²SCAN": {"bader_charge_without_and_with_the_hole_e": [2.31, 2.3], "species'_gain_of_bader_electrons_with_the_hole": 0.05, "correction_for_the_hole's_images_already_included_eV": 2.54}}, {"line": "N 1s", "atom": "N2", "which_is": "N in Hf(NEt2)4 (which has no bond to the surface), bonded to 2 C and Hf", "atoms_like_it_with_itself": 4, "bond_lengths_ang": {"C": [1.46, 1.46], "Hf": [2.04]}, "height_over_the_clean_face's_outermost_heavy_atom_ang": 1.2, "binding_energy_eV": {"r²SCAN": 401.81, "HSE06": 401.85, "PBEsol": 401.95}, "shifts": [{"from": "free Hf(NEt2)4's N bonded to 2 C and Hf", "eV": {"r²SCAN": -0.74, "HSE06": -0.77, "PBEsol": -0.78}, "initial-state_part_in_r²SCAN_eV": -0.13, "final-state_part_in_r²SCAN_eV": -0.61}], "in_r²SCAN": {"bader_charge_without_and_with_the_hole_e": [-1.3, -1.21], "species'_gain_of_bader_electrons_with_the_hole": 0.05, "range_of_the_like_atoms'_initial-state_shifts_from_this_one_eV": [-0.07, 0.09], "correction_for_the_hole's_images_already_included_eV": 2.48}}, {"line": "C 1s", "atom": "C3", "which_is": "C in Hf(NEt2)4 (which has no bond to the surface), bonded to 2 H, N and C", "atoms_like_it_with_itself": 8, "bond_lengths_ang": {"H": [1.1, 1.11], "N": [1.45], "C": [1.52]}, "height_over_the_clean_face's_outermost_heavy_atom_ang": 1.8, "binding_energy_eV": {"r²SCAN": 290.0, "HSE06": 290.04, "PBEsol": 289.97}, "shifts": [{"from": "free Hf(NEt2)4's C bonded to 2 H, N and C (the mean of 8 such atoms, at 290.67 eV in r²SCAN, which lie from 290.57 to 290.90)", "eV": {"r²SCAN": -0.67, "HSE06": -0.67, "PBEsol": -0.71}, "initial-state_part_in_r²SCAN_eV": -0.13, "final-state_part_in_r²SCAN_eV": -0.54}], "in_r²SCAN": {"bader_charge_without_and_with_the_hole_e": [0.41, -0.73], "species'_gain_of_bader_electrons_with_the_hole": 0.05, "range_of_the_like_atoms'_initial-state_shifts_from_this_one_eV": [-0.19, 0.16], "correction_for_the_hole's_images_already_included_eV": 2.49}}, {"line": "C 1s", "atom": "C4", "which_is": "C in Hf(NEt2)4 (which has no bond to the surface), bonded to 3 H and C", "atoms_like_it_with_itself": 8, "bond_lengths_ang": {"H": [1.09, 1.09, 1.09], "C": [1.52]}, "height_over_the_clean_face's_outermost_heavy_atom_ang": 3.1, "binding_energy_eV": {"r²SCAN": 289.38, "HSE06": 289.4, "PBEsol": 289.35}, "shifts": [{"from": "free Hf(NEt2)4's C bonded to 3 H and C", "eV": {"r²SCAN": -0.6, "HSE06": -0.61, "PBEsol": -0.63}, "initial-state_part_in_r²SCAN_eV": -0.1, "final-state_part_in_r²SCAN_eV": -0.5}], "in_r²SCAN": {"bader_charge_without_and_with_the_hole_e": [0.02, -1.11], "species'_gain_of_bader_electrons_with_the_hole": 0.04, "range_of_the_like_atoms'_initial-state_shifts_from_this_one_eV": [-0.19, 0.09], "correction_for_the_hole's_images_already_included_eV": 2.56}}], "agreement_of_the_functionals": {"shifts_whose_sign_they_agree_on": 4, "shifts_whose_sign_they_disagree_on": 0, "their_mean_span": "0.03 eV, or 5% of the shifts' mean size"}, "clean_face's_top_atoms'_binding_energies_in_r²SCAN_eV": ["C bonded to 3 H and Si, 0.0 Å deep: 289.00", "C bonded to 3 H and Si, 0.8 Å deep: 288.84", "C bonded to 3 H and Si, 1.9 Å deep: 288.60"], "structure": {"about": "In Å, with z along the outward normal. The atoms with lines are numbered, and the rest of the species and the slab's nearest atoms follow.", "cell_ang": [[12.857, 0.0, 0.0], [-2.052, 12.692, 0.0], [0.0, 0.0, 29.0]], "atoms": ["Hf1 0.00 0.00 0.00", "N2 1.48 -0.76 -1.19", "C3 -3.19 0.45 -0.51", "C4 -3.50 -0.27 0.79", "C 2.71 -1.14 -3.37", "C 1.44 -1.31 -2.54", "C 2.65 -1.12 -0.40", "C 2.87 -2.62 -0.20", "H 2.96 -0.10 -3.54", "H 3.56 -1.65 -2.92", "H 2.53 -1.59 -4.35", "H 0.61 -0.83 -3.07", "H 1.20 -2.38 -2.51", "H 3.56 -0.67 -0.82", "H 2.54 -0.65 0.59", "H 2.03 -3.07 0.32", "H 3.00 -3.13 -1.15", "H 3.77 -2.79 0.40", "C 2.62 2.03 2.31", "C 1.99 2.26 0.94", "N 0.63 1.75 0.83", "C -0.38 2.59 1.46", "C -0.78 3.80 0.62", "H 3.63 2.45 2.35", "H 2.68 0.96 2.53", "H 2.04 2.50 3.11", "H 2.02 3.33 0.70", "H 2.61 1.77 0.18", "H -0.04 2.93 2.45", "H -1.28 1.99 1.65", "H -1.23 3.46 -0.32", "H 0.08 4.43 0.37", "H -1.51 4.42 1.14", "C -2.04 0.47 -3.42", "C -1.52 1.09 -2.13", "N -1.80 0.34 -0.91", "H -3.12 0.32 -3.39", "H -1.83 1.13 -4.28", "H -1.57 -0.49 -3.62", "H -1.92 2.11 -2.04", "H -0.43 1.22 -2.23", "H -3.86 0.07 -1.29", "H -3.46 1.52 -0.40", "H -2.89 0.10 1.61", "H -4.55 -0.13 1.05", "H -3.31 -1.34 0.70", "C -0.93 -3.07 0.08", "C -0.64 -2.64 1.51", "N -0.31 -1.23 1.61", "C -0.23 -0.79 3.00", "C 0.93 -1.40 3.79", "H -1.80 -2.56 -0.33", "H -1.12 -4.15 0.03", "H -0.08 -2.86 -0.57", "H -1.52 -2.86 2.14", "H 0.17 -3.28 1.91", "H -1.17 -1.02 3.51", "H -0.12 0.30 3.00", "H 0.99 -0.95 4.78", "H 1.88 -1.23 3.27", "H 0.81 -2.48 3.92", "H -1.32 3.41 -3.66", "H 4.31 -2.15 -5.51", "H 3.88 1.33 -2.12", "H 0.84 -4.45 -1.80", "H -1.16 -2.64 -3.06", "H -3.22 -1.89 -2.23", "H 1.75 -4.46 -3.32", "H -1.15 4.59 -2.36", "H 7.85 1.36 -4.45", "H 1.71 2.05 -2.95", "H 5.97 -1.61 -2.53", "H 1.16 2.98 -1.57", "H 5.45 0.58 -1.86", "H -2.12 -5.63 -1.78", "H 7.19 -0.46 -3.07", "H -0.32 -2.72 -4.60", "C 0.97 -4.98 -2.75", "H 7.83 2.07 -2.83", "H -3.22 -3.66 -2.26", "O 1.17 0.32 -5.70", "H -4.45 -2.80 -1.33", "O 5.00 1.04 -5.02", "C -1.10 -3.19 -3.99", "H -2.05 -3.08 -4.52"]}, "run_times": ["the ground state of a slab in VASP, in PBEsol and then r²SCAN and then HSE06, with its answer to a field (221 atoms): 2,813 s on 16 vCPUs (Intel Xeon).", "a core hole of a slab in VASP, in PBEsol and then r²SCAN and then HSE06, 4 runs (221 atoms): 1,698 to 2,560 s each on 16 vCPUs (AMD EPYC, Intel Xeon)."]}